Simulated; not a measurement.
{"formula": "KLiNd2Mo4O16", "space_group": "C2/c", "property": "effective masses", "method": {"name": "r²SCAN without spin–orbit coupling or phonons, as the bare bands' conductivity masses, averaged over each edge's carriers at 300 K", "program": "Our DFT code and BoltzTraP2 26.3.1"}, "notes": ["A carrier's mass is the harmonic mean over directions.", "The distance to the next band is the least at one k-point, among the states within 0.1 eV of the edge.", "A density-of-states mass gives the effective density of states at 300 K, and can lie under the conductivity mass where a band isn't parabolic.", "Real 4f levels, which are left out, can lie within the gap, and then take the place of a band edge.", "Values are capped at 50 mₑ. A heavier mass is only rough, and the interpolation's noise can make it far too light.", "Coordinates of k are in the reciprocal axes of the conventional cell.", "The remaining notes are on the crystal's structure and ground state.", "Nd is calculated as trivalent, with its 4f electrons held in the core, so their moment and levels are left out. Its PAW file is pslibrary's, regenerated with an added f projector that was set by agreement with VASP.", "The gap in r²SCAN is usually too narrow, but the 4f levels that are left out, above all Pr's and Tb's, can really lie inside a wide gap, and make the real one narrower still."], "caution": "Some of these results are doubtful; see the notes after them.", "values": {"electron_mass_mₑ": 16, "electron_masses_by_direction_mₑ": {"along b": 9.5, "at 2° from a": 13, "at 2° from the normal to the ab plane": "over 50"}, "electron_density_of_states_mass_mₑ": 11, "effective_density_of_conduction_states_at_300_K_per_cm3": 9.6e+20, "conduction_bottom_at": "Γ", "distance_to_the_next_conduction_band_eV": 0.0, "hole_mass_mₑ": 4.2, "hole_masses_by_direction_mₑ": {"at 6° from the normal to the bc plane": 2.0, "at 6° from c": 5.2, "along b": 32}, "hole_density_of_states_mass_mₑ": 4.5, "effective_density_of_valence_states_at_300_K_per_cm3": 2.4e+20, "valence_top_at": "zone-boundary point k = (0, 1, 0)", "distance_to_the_next_valence_band_eV": 0.0}, "structure": {"cell": {"a": 5.319, "b": 12.883, "c": 19.481, "beta": 92.83}, "sites": [["K", "4e", 0, 0.0334, 0.25], ["Li", "4e", 0, 0.3129, 0.25], ["Nd", "8f", 0.0007, 0.1466, 0.4659], ["Mo", "8f", 0.0087, 0.2545, 0.6514], ["Mo", "8f", 0.0136, 0.4382, 0.0939], ["O", "8f", 0.1104, 0.4072, 0.3283], ["O", "8f", 0.1303, 0.1383, 0.8257], ["O", "8f", 0.1509, 0.3334, 0.0446], ["O", "8f", 0.1661, 0.2389, 0.57], ["O", "8f", 0.223, 0.4566, 0.6039], ["O", "8f", 0.2311, 0.2921, 0.7153], ["O", "8f", 0.2386, 0.3465, 0.8638], ["O", "8f", 0.246, 0.0193, 0.5396]], "relaxed_in": "r²SCAN", "starting_structure": "a calculated one from the Materials Project"}, "ground_state": {"method": "r²SCAN", "program": "our DFT code", "energy_above_hull_meV_per_atom": 0, "magnetic_order_without_4f_moments": "none"}, "notes_on_the_results": {"notes": ["Electrons, whose edge lies at Γ: 9.51 mₑ along b, 13.3 at 2° from a and 100 at 2° from the normal to the ab plane, with a harmonic mean of 15.7. Their density-of-states mass, with all bands and valleys, is 11.3 mₑ. At the edge's own wavevector, the next band lies 0.03 eV higher. Among the states within 0.1 eV of the edge, that vertical distance falls to zero."], "on_the_method": {"known_error": "We have no test on bands as narrow as its electrons' and holes', whose masses depend strongly on the functional, and whose real carriers often hop as small polarons."}}, "run_times": {"this_property": ["Our DFT code, r²SCAN single point with band energies, 5 runs (48 atoms, 24 k-points): from 28 s (bands at 33 k-points) to 2.1 min (bands at 320 k-points) on 16 vCPUs (AMD EPYC), summing to 6.3 min.", "BoltzTraP2, band interpolation and Boltzmann transport (48 atoms, 20 bands, 255 irreducible k-points): 10 s on 4 vCPUs (AMD EPYC).", "Together these used 1.7 vCPU-hours."]}}